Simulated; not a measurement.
{"formula": "Ca3Mo2O7", "space_group": "Cc", "property": "lattice thermal conductivity", "of": {"temperature_K": 300}, "method": {"name": "the phonons' Boltzmann equation with three-phonon, four-phonon and isotope scattering but none by spins, and wave-like tunnelling between branches, on forces from r²SCAN+U", "program": "The DFT code, phono3py 4.13 and FourPhonon 1.3, with our own scripts for the force constants", "known_error": "In our test of r²SCAN near 300 K on 44 crystals that are bonded in three dimensions, it lay typically 13% above single crystals' measured values and 50% above polycrystals', and one in ten was off by a factor of 2. None of those was a metal or a magnet, or held hydrogen."}, "notes": ["Those differ slightly, which adds to the error of any difference between the runs, and can by itself fail a check.", "The crystal is taken as perfectly ordered, and any mixing of its elements on one kind of site, as in a solid solution, would usually lower the conductivity, and greatly if their masses differ widely.", "The conductivity is a mean over directions, for the perfect lattice as it is at 0 K, whether or not that survives to this temperature.", "The force constants were fitted to the forces in 142 randomly displaced supercells, with Born charges found by perturbation theory with PBEsol+U, on the crystal as relaxed in that, with a U of 4.38 eV on Mo.", "The forces are those of the antiferromagnetic state that was calculated, at 0 K. Heat that the spins carry is left out, and so is their scattering of phonons. That scattering would lower the lattice's part, above all where the spins are disordered. In our test at 300 K, MnF₂, MnO and MnTe, and NiO and Fe₂O₃ with a U, came out at 0.7 to 1.4 times their measured conductivities, but Cr₂O₃ at 3.4 times.", "The strongest bonds set the cubic forces' share, which says little of a loosely held atom.", "The carriers' medians are weighted by the heat that each mode carries, and that of the free path needn't be the product of the other two. These medians follow whichever modes still carry the heat, so more scattering can raise them.", "Branches are counted from the lowest at each wavevector.", "The phonons' mesh has 294 wavevectors, and a listed mode's share of the heat is that of all its equivalent wavevectors together. The modes nearest Γ also stand for the longer waves that the mesh misses, so their shares, and those of the lowest frequencies, depend on the mesh.", "Tunnelling between branches is in the conductivity, and is left out of the shares of the heat and of the medians.", "The grains' walls are taken to scatter every phonon. The values by axis within one grain have the bulk crystal's tunnelling.", "An element's sites are numbered in the order in which the structure lists them.", "The heat capacity and the diffusivity too are the vibrations' alone.", "Wavevectors q are in the reciprocal axes of the conventional cell.", "The remaining notes are on the crystal's structure and ground state.", "The gap in r²SCAN+U may be too narrow, but a U on Mo or W can also open a gap in a crystal that is really a metal.", "r²SCAN+U can choose the wrong magnetic order, or give one to a crystal that really has none.", "With a U, an order of the d orbitals can distort a crystal far more than it really does."], "values": {"conductivity_W_per_m_K": 5.0, "conductivity_by_axis_W_per_m_K": {"a": 4.3, "b": 5.0, "c": 5.6}, "isotopically_pure_conductivity_W_per_m_K": 5.0, "conductivity_in_100_nm_grains_W_per_m_K": 3.5, "conductivity_by_axis_within_one_100_nm_grain_W_per_m_K": {"a": 2.8, "b": 3.6, "c": 4.0}, "frequency_below_which_heat_is_carried_in_100_nm_grains_cm-1": {"50%": 84, "90%": 231}, "percent_of_heat_by_the_lowest_three_branches_in_100_nm_grains": 65, "lattice_thermal_diffusivity_mm2_per_s": 1.9, "isochoric_heat_capacity_MJ_per_m3_K": 2.6, "heat_carriers": {"median_free_path_nm": 42, "median_speed_km_per_s": 3.5, "median_lifetime_ps": 11, "percent_of_heat_capacity_that_carries_half_the_heat": 0.45}, "frequency_below_which_heat_is_carried_cm-1": {"50%": 71, "90%": 196}, "percent_of_heat_by_frequency_cm-1": {"0 to 50": 32, "50 to 100": 43, "100 to 150": 10, "150 to 200": 6, "200 to 250": 4, "250 to 300": 2, "over 300": 4}, "percent_of_heat_by_branch": {"1": 22, "2": 27, "3": 27, "4": 3, "5": 3, "6": 1, "7 to 72": 17}, "modes_that_carry_the_most_heat": [{"branch": 3, "at": "q = (1/3, 1/7, 0)", "equivalent_wavevectors": 4, "frequency_cm-1": 71, "speed_km_per_s": 6.5, "lifetime_ps": 12, "percent_of_heat": 3.6}, {"branch": 3, "at": "q = (0, 0, 1/7)", "equivalent_wavevectors": 2, "frequency_cm-1": 58, "speed_km_per_s": 6.8, "lifetime_ps": 18, "percent_of_heat": 3.6}, {"branch": 3, "at": "q = (1/3, 0, 0)", "equivalent_wavevectors": 2, "frequency_cm-1": 43, "speed_km_per_s": 7.3, "lifetime_ps": 24, "percent_of_heat": 3.4}, {"branch": 2, "at": "q = (1/3, 0, 0)", "equivalent_wavevectors": 2, "frequency_cm-1": 23, "speed_km_per_s": 3.9, "lifetime_ps": 72, "percent_of_heat": 2.9}, {"branch": 3, "at": "q = (0, 1/7, 0)", "equivalent_wavevectors": 2, "frequency_cm-1": 58, "speed_km_per_s": 6.4, "lifetime_ps": 14, "percent_of_heat": 2.8}, {"branch": 3, "at": "q = (0, 1/7, 1/7)", "equivalent_wavevectors": 4, "frequency_cm-1": 88, "speed_km_per_s": 6.7, "lifetime_ps": 8.2, "percent_of_heat": 2.6}, {"branch": 3, "at": "q = (1/3, 0, −1/7)", "equivalent_wavevectors": 2, "frequency_cm-1": 72, "speed_km_per_s": 6.5, "lifetime_ps": 17, "percent_of_heat": 2.5}, {"branch": 1, "at": "q = (1/3, 0, 0)", "equivalent_wavevectors": 2, "frequency_cm-1": 22, "speed_km_per_s": 3.8, "lifetime_ps": 65, "percent_of_heat": 2.4}], "heat_capacity_weighted_anharmonic_linewidth_percent_of_frequency": 1.9, "cubic_forces_at_classical_thermal_displacements_percent_of_harmonic": 16, "four_phonon_percent_of_heat_carrying_phonons_scattering": 5, "tunnelling_percent_of_conductivity": 13}, "structure": {"cell": {"a": 19.339, "b": 5.528, "c": 5.706, "beta": 90.16}, "sites": [["Ca", "4a", 0, 0.2342, 0], ["Ca", "4a", 0.1889, 0.2415, 0.8916], ["Ca", "4a", 0.3114, 0.2576, 0.3885], ["Mo", "4a", 0.1005, 0.2522, 0.4461], ["Mo", "4a", 0.3992, 0.2481, 0.9427], ["O", "4a", 0.0812, 0.0447, 0.7514], ["O", "4a", 0.1186, 0.4552, 0.1451], ["O", "4a", 0.1999, 0.164, 0.4788], ["O", "4a", 0.3001, 0.3379, 0.9808], ["O", "4a", 0.38, 0.0535, 0.6549], ["O", "4a", 0.4205, 0.4451, 0.2356], ["O", "4a", 0.4997, 0.1581, 0.9169]], "relaxed_in": "r²SCAN+U (U = 2.7 eV on Mo)", "starting_structure": "a calculated one from the Materials Project"}, "ground_state": {"method": "r²SCAN+U", "program": "dft", "energy_above_hull_meV_per_atom": 10, "magnetic_order": "antiferromagnetic"}, "notes_on_the_results": {"notes": ["The conductivity would be 5% higher without four-phonon scattering, and unchanged in the relaxation-time approximation.", "Our own correction for the longest sound waves, which phono3py's mesh samples poorly, gives 15% of the conductivity.", "Tunnelling isn't calculated again for the mean values without four-phonon scattering, with one isotope of each element and in grains, but is held at 0.65 W/(m K).", "By the fitted force constants, the lowest optical mode at Γ is 99 cm⁻¹, moving the atoms mostly along b, with 56% of its kinetic energy on Mo (29% on Mo2 and 28% on Mo1), 25% on O and 18% on Ca; and the lowest mode of the waves that double the cell, at the zone-boundary point q = (1, 0, 0), is 55 cm⁻¹, moving the atoms mostly along c, with 51% of its kinetic energy on Mo (28% on Mo2 and 23% on Mo1), 26% on O and 23% on Ca (14% on Ca1).", "A separate calculation of its harmonic spectrum, by frozen waves, found no imaginary mode at its own wavevectors.", "The remaining notes are on the crystal's structure and ground state.", "The crystal's relaxation began in space group Cmc2_1 with 24 atoms in the primitive cell, and didn't keep that symmetry."]}, "run_times": {"this_property": ["Drawing of randomly displaced supercells: 4 s on 4 vCPUs (Intel Xeon).", "r²SCAN+U single point, 145 runs (spin-polarised): from 31 s (72 atoms, 6 k-points) to 8.7 min (96 atoms, 6 k-points) on 16 vCPUs (AMD EPYC), summing to 4.8 h.", "r²SCAN+U single point (120 atoms, 3 k-points, spin-polarised): 4.4 min on 16 vCPUs (AMD EPYC).", "PBEsol+U single point, 4 runs (24 atoms, spin-polarised): from 15 s (25 k-points, light settings) to 32 s (32 k-points) on 4 vCPUs (AMD EPYC), summing to 97 s.", "PBEsol+U search for the lowest filling of the orbitals, 2 runs (24 atoms, 15 k-points, spin-polarised, light settings): 24 to 99 s each on 4 vCPUs (AMD EPYC).", "PBEsol+U relaxation, 2 runs (24 atoms, spin-polarised): 38 s (32 k-points, 9 steps) and 50 s (147 k-points, 2 steps) on 16 vCPUs (AMD EPYC).", "PBEsol+U single point with band energies, 2 runs (24 atoms, 147 k-points, spin-polarised): 57 s (bands at 23 k-points) and 98 s (bands at 129 k-points) on 16 vCPUs (AMD EPYC).", "PBEsol+U DFPT permittivity and Born charges with their ground state (24 atoms, 72 k-points, 576-point k-mesh for the field's response in a reduced basis, spin-polarised): 13 min on 32 vCPUs (Intel Xeon).", "phono3py and FourPhonon, phonon Boltzmann transport with three-phonon scattering and randomly sampled four-phonon processes, after a fit of force constants to given forces (24 atoms, 294 three-phonon q-points): 18 min on 16 vCPUs (AMD EPYC).", "Together these used 92 vCPU-hours."]}}